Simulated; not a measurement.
{"title": "On fluorinated α-Al₂O₃(0001), with 10.2 F per nm², one Al atom takes 1 PMe₃", "sort": "ligand addition", "process": "A model of a step in thermal atomic layer etching. Materials and reagents are varied systematically, so this pair needn't be a known or workable etch.", "surface": "fluorinated α-Al₂O₃(0001), with 10.2 F per nm². The reacting atom is one of the top Al atoms, chosen for its bonds to F. As prepared it has 2 O and 2 F as neighbours, of which 1 F is terminal. But the starting surface here is a rebuilt form that a search found, 0.97 eV below the prepared one in r²SCAN+rVV10, in which the Al atom has moved 5.5 Å and has 3 F and 3 O as neighbours.", "notation": "Each energy is that of its equation's right side less the left, so it's negative where energy is released. What isn't in square brackets is a gas. PMe₃ is trimethylphosphine.", "series": [{"series": "On fluorides and fluorinated surfaces, a metal atom takes 1 PMe₃", "what_changes": "the surface", "here": "fluorinated α-Al₂O₃(0001), with 10.2 F per nm²"}, {"series": "On surfaces of Al₂O₃ that end in a halide, a metal atom takes 1 PMe₃", "what_changes": "the face or the site", "here": "fluorinated α-Al₂O₃(0001), with 10.2 F per nm²"}, {"series": "On fluorinated α-Al₂O₃(0001), with 10.2 F per nm², one Al atom takes 1 of a neutral base", "what_changes": "the ligand", "here": "PMe₃"}, {"series": "On fluorinated α-Al₂O₃(0001), with 10.2 F per nm², one Al atom takes one PMe₃ after another", "what_changes": "their number", "here": 1}], "method": {"slab": "The slab was cut from the bulk crystal, with 4 Al–O₃–Al layers, of which the lowest is held. Some of the top layer's O were each exchanged for two F, at places that were sought with the learned potential PET-MAD and ranked in r²SCAN+rVV10. Its back has the same ending, which is held too. For this record DFT relaxed all but the 42 held atoms of the slab's 154 (Al₅₆O₇₀F₂₈), in a periodic cell of 12.58 by 12.58 Å at 120° (1.37 nm²) that is 30 Å high.", "dft": "Plane-wave PAW DFT in our DFT code, with a cutoff of 570 eV (around which the plane waves fade out), the Γ point alone, Gaussian smearing of 0.02 eV and a dipole correction. Each gas is one molecule in a box, at the same cutoff. Structures were converged on r²SCAN+rVV10's own forces, to 0.03 eV/Å unless a doubt says otherwise, by our optimiser, in which a learned potential only chooses the next point. Each energy is then a single point with a search for lower electronic states, magnetic ones included. The values in HSE06-D3(BJ), rev-vdW-DF2, RPBE and ωB97M-V are such single points on r²SCAN+rVV10's structures, and not those methods' own minima or saddles. RPBE has no dispersion term, so can put a state that dispersion binds, as it does a large adsorbed molecule, far too high.", "search": "Each changed surface was searched with the potential PET-MAD-S 1.6, learned from r²SCAN without spin, with D3(BJ) added, in 432 to 672 relaxations from random starts, short hot dynamics, ligands placed anew and hops of anions. Only forms in which every ligand is whole and bonded to the reacting atom, and no other metal atom has moved by over 1.6 Å, were counted. Those counts include a deeper search, from new starts and with more moves of anions, for the starting surface, the surface with 1 PMe₃ on its Al atom and the surface without its Al atom and 3 F. The prepared surface stays the start unless DFT puts another form over 0.1 eV lower. A further search began from a form of the state before that DFT had relaxed. The vacancy was also searched without the limit on moves, which found nothing over 0.1 eV below the given form. More starts were then made from these states' forms and their relatives' (with other ligands, or more or fewer, on this slab or a like one), and most were first relaxed and ranked with a second learned potential. Such a start led DFT to the given form of [the starting surface] and [the surface without its Al atom and 3 F]. This record's counts and times leave out that ranking, and the starts that weren't kept. Molecules' shapes and spins were searched with the learned potential OrbMol-v2. DFT relaxed the lowest one or few of each, and its own lowest is given. A lower form may exist."}, "known_errors": ["This sort of step hasn't been checked against measurements on surfaces.", "A search with twice the effort and another seed led DFT to a form of one of the changed surfaces over 0.1 eV lower in 11 of 46 repeated cases (by up to 1.33 eV). Those repeats were made without any deeper search. On halides, slabs with 1.5 to 2.1 times the atoms changed 12 cases' energies by 0.076 eV on average (2.1% of their mean size), and by at most 0.22. VASP, on the same structures and where it found the same total moments, changed 26 cases' energies by 0.035 eV on average (1.3% of their mean size), and by at most 0.18. A finer k-mesh changed 24 cases' energies by 0.007 eV on average (0.2% of their mean size), and by at most 0.08.", "With two or more ligands on the atom, one search alone can miss a far lower form. ", "Molecules and crystals passed our check of the changes between like cases, against measured or tabulated enthalpies, which include the vibrations that these energies lack. r²SCAN+rVV10's mean errors, with their shares of the enthalpies' mean size, were 0.17 eV (5%) for 19 sublimations of halides, 0.10 eV (9%) for 13 gaseous dimers and adducts, 0.31 eV (33%) for 9 gas reactions that each exchange two to four F for Cl (half of it from InF₃ alone) and 0.33 eV (35%) for 4 reactions that form gaseous acetylacetonates. In the first two groups its values mostly lie above the enthalpies. On r²SCAN+rVV10's structures the four shares were 4, 8, 50 and 52% in HSE06-D3(BJ); 11, 10, 39 and 46% in rev-vdW-DF2; 43, 42, 41 and 53% in RPBE; 4, 5, 35 and 24% in ωB97M-V.", "Energies are electronic ones, extrapolated to no smearing, with no zero-point, thermal or entropy terms and no spin–orbit coupling. They hold for this slab and coverage, and the slab's size wasn't varied for this case.", "These are differences between minima. No barrier was calculated, nor any decomposition of the ligands, and each gas is the one written molecule, though some would condense or form larger ones."], "values": [{"quantity": "energy to take up the last ligand", "definition": "[the starting surface] + PMe₃ → [the surface with 1 PMe₃ on its Al atom]", "eV": {"r²SCAN+rVV10": -1.93, "HSE06-D3(BJ)": -2.04, "rev-vdW-DF2": -1.74, "RPBE": -0.97, "ωB97M-V": -1.83}, "agreement": "The 4 methods with dispersion agree on the sign, and span 0.30 eV, or 16% of r²SCAN+rVV10's value. RPBE, without dispersion, has the same sign as r²SCAN+rVV10."}, {"quantity": "energy for the atom to leave with its ligands", "definition": "[the surface with 1 PMe₃ on its Al atom] → [the surface without its Al atom and 3 F] + AlF₃(PMe₃)", "eV": {"r²SCAN+rVV10": 4.7, "HSE06-D3(BJ)": 4.66, "rev-vdW-DF2": 4.13, "RPBE": 2.52, "ωB97M-V": 4.6}, "agreement": "The 4 methods with dispersion agree on the sign, and span 0.57 eV, or 12% of r²SCAN+rVV10's value. RPBE, without dispersion, has the same sign as r²SCAN+rVV10."}, {"quantity": "energy for the atom to leave as its plain halide", "definition": "[the starting surface] → [the surface without its Al atom and 3 F] + AlF₃", "eV": {"r²SCAN+rVV10": 4.46, "HSE06-D3(BJ)": 4.29, "rev-vdW-DF2": 3.89, "RPBE": 2.86, "ωB97M-V": 4.3}, "agreement": "The 4 methods with dispersion agree on the sign, and span 0.57 eV, or 13% of r²SCAN+rVV10's value. RPBE, without dispersion, has the same sign as r²SCAN+rVV10."}, {"quantity": "energy of the whole removal from this site", "definition": "[the starting surface] + PMe₃ → [the surface without its Al atom and 3 F] + AlF₃(PMe₃)", "eV": {"r²SCAN+rVV10": 2.78, "HSE06-D3(BJ)": 2.62, "rev-vdW-DF2": 2.38, "RPBE": 1.55, "ωB97M-V": 2.77}, "agreement": "The 4 methods with dispersion agree on the sign, and span 0.40 eV, or 14% of r²SCAN+rVV10's value. RPBE, without dispersion, has the same sign as r²SCAN+rVV10."}], "notes": ["In the search for the surface with 1 PMe₃ on its Al atom, the learned potential met a form 0.35 eV below its own lowest, in which a ligand was no longer bonded to the reacting atom, and which DFT didn't calculate. That form was passed over, so the state may be metastable.", "With 1 PMe₃, 1 of the surface's own F has gone to a new site, and that state's energy includes this, on which the methods can differ much."], "states": {"about": "All of these are r²SCAN+rVV10's, unless a key names another method. An atom's number is its place in the cell, and a bonded neighbour is any atom within about 1.3 times the sum of the covalent radii. A slab's gap and edges are those of the whole thin slab at its k-points, surface states and underside included, so they aren't the material's own. Where a molecule has no bound empty level, its LUMO is a state of its box. The dipole is the whole cell's, and is positive where its positive end is on top. Numbers differ from state to state. Positions are those of the reacting atom, its ligands and their bonded neighbours, or of the atoms around a vacancy, with the vacuum along +z.", "each": [{"state": "the starting surface", "formula": "Al₅₆O₇₀F₂₈", "other_starts_relaxed_by_dft_lie_higher_by_eV": [0.2, 0.27, 0.4, 0.97], "bonded_neighbours_Å": {"Al144": "F136 1.73, F149 1.85, F150 1.91, O127 1.89, O125 1.92, O121 1.93"}, "bonds_that_tie_it_to_the_surface_Å": {"Al144": [1.73, 1.85, 1.89, 1.91, 1.92, 1.93]}, "bader_charges_e": {"Al144": 2.62}, "gap_eV": {"r²SCAN+rVV10": 5.84, "HSE06-D3(BJ)": 6.89}, "band_edges_from_the_vacuum_eV": {"r²SCAN+rVV10": {"highest_filled": -8.89, "lowest_empty": -3.05}, "HSE06-D3(BJ)": {"highest_filled": -9.8, "lowest_empty": -2.9}}, "dipole_e_Å": 0.89, "positions_Å": "O121 10.51 3.51 14.92; O125 9.64 1.13 14.73; O127 12.09 1.51 14.76; F136 9.49 2.67 16.96; Al144 10.77 1.96 16.04; F149 10.54 0.27 16.77; F150 12.40 2.51 16.88"}, {"state": "the surface with 1 PMe₃ on its Al atom", "formula": "Al₅₆PC₃H₉O₇₀F₂₈", "other_starts_relaxed_by_dft_lie_higher_by_eV": [0.32, 1.35, 1.37, 1.37, 1.45, 1.96], "bonded_neighbours_Å": {"Al144": "F153 1.79, F152 1.94, O127 1.86, O121 1.94, O125 2.00, P155 2.48"}, "bonds_that_tie_it_to_the_surface_Å": {"Al144": [1.79, 1.86, 1.94, 1.94, 2.0]}, "ligands'_bonds_to_metal_atoms_Å": ["PMe₃: P155–Al144 2.48"], "rise_from_its_starting_place_Å": 0.08, "bader_charges_e": {"Al144": 2.56, "P155": 1.48, "sum over the ligands": 0.14}, "gap_eV": {"r²SCAN+rVV10": 6.25, "HSE06-D3(BJ)": 7.0}, "band_edges_from_the_vacuum_eV": {"r²SCAN+rVV10": {"highest_filled": -7.79, "lowest_empty": -1.54}, "HSE06-D3(BJ)": {"highest_filled": -8.38, "lowest_empty": -1.38}}, "dipole_e_Å": 1.72, "positions_Å": "O121 10.51 3.50 14.92; O125 9.68 1.15 14.71; O127 12.21 1.41 15.07; Al144 10.80 2.00 16.12; F152 10.41 0.23 16.82; F153 9.27 2.58 16.84; P155 11.93 3.11 18.03; C156 10.93 4.50 18.60; C157 11.96 2.01 19.47; C158 13.60 3.86 17.88; H159 9.90 4.19 18.81; H160 11.39 4.91 19.50; H161 10.90 5.30 17.85; H162 12.58 1.14 19.27; H163 10.94 1.68 19.68; H164 12.34 2.55 20.34; H165 14.02 3.76 16.88; H166 13.51 4.93 18.09; H167 14.28 3.39 18.58"}, {"state": "PMe₃", "formula": "PC₃H₉", "bader_charges_e": {"P1": 1.6}}, {"state": "the surface without its Al atom and 3 F", "formula": "Al₅₅O₇₀F₂₅", "other_starts_relaxed_by_dft_lie_higher_by_eV": [0.55, 0.56, 0.66, 0.76, 0.76, 0.93], "bonded_neighbours_Å": {"O125": "Al143 1.69, Al119 1.81, Al106 1.92", "O127": "Al144 1.74, Al113 1.78, Al106 1.87", "O121": "Al141 1.74, Al117 1.78, Al106 1.86", "Al141": "F147 1.64, F134 1.88, O133 1.74, O121 1.74", "Al143": "O125 1.69, O120 1.70, O129 1.71", "F148": "Al144 1.64", "Al119": "O133 1.77, O125 1.81, O88 1.90, O101 1.94, O98 2.00, F136 1.81", "F136": "Al119 1.81, Al110 1.83"}, "gap_eV": {"r²SCAN+rVV10": 5.66, "HSE06-D3(BJ)": 6.65}, "dipole_e_Å": 0.97, "positions_Å": "Al119 8.04 1.61 13.92; O121 10.47 3.60 14.77; O125 9.54 1.13 14.81; O127 12.18 1.55 14.78; F136 6.96 0.37 14.67; Al141 8.96 3.99 15.53; Al143 9.84 -0.53 15.00; F148 13.44 2.67 17.14"}, {"state": "AlF₃(PMe₃)", "formula": "AlPC₃H₉F₃", "bonded_neighbours_Å": {"Al1": "F3 1.66, F4 1.66, F2 1.66, P5 2.42"}, "bader_charges_e": {"Al1": 2.56, "F2": -0.89, "F3": -0.89, "F4": -0.89, "P5": 1.58}, "homo_lumo_gap_eV": {"r²SCAN+rVV10": 7.04, "HSE06-D3(BJ)": 7.3}, "positions_Å": "Al1 8.47 10.64 9.59; F2 6.98 10.59 10.33; F3 8.64 11.78 8.39; F4 9.78 10.44 10.59; P5 8.47 8.58 8.34; C6 7.20 8.53 7.04; C7 8.15 7.12 9.37; C8 10.03 8.24 7.49; H9 6.22 8.66 7.50; H10 7.23 7.59 6.49; H11 7.36 9.36 6.35; H12 8.15 6.21 8.77; H13 7.19 7.23 9.86; H14 8.92 7.05 10.13; H15 10.84 8.20 8.22; H16 9.99 7.30 6.94; H17 10.25 9.06 6.80"}, {"state": "AlF₃", "formula": "AlF₃", "bonded_neighbours_Å": {"Al1": "F4 1.63, F3 1.63, F2 1.63"}, "bader_charges_e": {"Al1": 2.6, "F4": -0.87}}]}, "run_times": ["r²SCAN+rVV10 relaxation in our DFT code, with the learned potential PET-MAD choosing the steps, 28 runs (150 to 167 atoms): 63 to 509 s each on 16 vCPUs (AMD EPYC, AMD EPYC 9755, Intel Xeon, Intel Xeon 6975P-C).", "r²SCAN+rVV10 single point in our DFT code, with a search for lower electronic states, 27 runs (150 to 167 atoms): 54 to 229 s each on 16 vCPUs (AMD EPYC, AMD EPYC 9755, Intel Xeon, Intel Xeon 6975P-C).", "search for low forms with the learned potential PET-MAD and D3(BJ), 9 runs (150 to 167 atoms): 1,345 to 7,473 s each on 16 vCPUs (AMD EPYC, Intel Xeon).", "search for low forms with the learned potential PET-MAD and D3(BJ), 2 runs (154 atoms): 2,964 to 3,187 s each on 32 vCPUs (AMD EPYC, Intel Xeon).", "rev-vdW-DF2 single point in our DFT code, with a search for lower electronic states, 4 runs (150 to 167 atoms): 82 to 110 s each on 16 vCPUs (AMD EPYC 9755, Intel Xeon).", "RPBE single point in our DFT code, with a search for lower electronic states, 4 runs (150 to 167 atoms): 61 to 79 s each on 16 vCPUs (AMD EPYC, AMD EPYC 9755).", "HSE06-D3(BJ) single point in our DFT code, with a search for lower electronic states, 3 runs (150 to 154 atoms): 13 to 21 s each on one H100.", "ωB97M-V single point in our DFT code, with a search for lower electronic states, 3 runs (150 to 154 atoms): 32 to 36 s each on one H100.", "HSE06-D3(BJ) single point in our DFT code, with a search for lower electronic states (167 atoms): 305 s on 16 vCPUs (AMD EPYC).", "ωB97M-V single point in our DFT code, with a search for lower electronic states (167 atoms): 886 s on 16 vCPUs (AMD EPYC).", "search for a molecule's low forms with the learned potential OrbMol-v2, 3 runs (4 to 17 atoms): 17 to 47 s each on 8 vCPUs (AMD EPYC).", "r²SCAN+rVV10 relaxation of a molecule in our DFT code, with the learned potential OrbMol-v2 choosing the steps, 3 runs (4 to 17 atoms): 13 to 58 s each on 16 vCPUs (AMD EPYC).", "r²SCAN+rVV10 single point of a molecule in our DFT code, with a search for lower electronic states, 3 runs (4 to 17 atoms): 29 to 59 s each on 8 vCPUs (AMD EPYC).", "rev-vdW-DF2 single point of a molecule in our DFT code, with a search for lower electronic states, 3 runs (4 to 17 atoms): 18 to 78 s each on 8 vCPUs (AMD EPYC).", "RPBE single point of a molecule in our DFT code, with a search for lower electronic states, 3 runs (4 to 17 atoms): 10 to 36 s each on 8 vCPUs (AMD EPYC).", "HSE06-D3(BJ) single point of a molecule in our DFT code, with a search for lower electronic states, 2 runs (4 to 13 atoms): 20 to 32 s each on 8 vCPUs (AMD EPYC).", "ωB97M-V single point of a molecule in our DFT code, with a search for lower electronic states, 2 runs (4 to 13 atoms): 63 to 83 s each on 8 vCPUs (AMD EPYC).", "HSE06-D3(BJ) single point of a molecule in our DFT code, with a search for lower electronic states (17 atoms): 13 s on one H200.", "ωB97M-V single point of a molecule in our DFT code, with a search for lower electronic states (17 atoms): 24 s on one H200."]}